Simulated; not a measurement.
{"formula": "KGeF3", "space_group": "P2_1/m", "property": "band gap", "method": {"name": "HSE06, without phonons or spin–orbit coupling, but for the values that name the coupling", "program": "dft"}, "notes": ["HSE06's band edges were sought on its k-mesh, at points where the ground state's bands lie at or near their edges, and where its own levels pointed to a narrower gap. So a place that symmetry doesn't fix is usually taken from those bands, and is only rough.", "Coordinates of k are in the reciprocal axes of the conventional cell."], "structure": {"cell": {"a": 4.563, "b": 5.505, "c": 7.067, "beta": 98.66}, "sites": [["K", "2e", 0.1986, 0.25, 0.3382], ["Ge", "2e", 0.3965, 0.25, 0.859], ["F", "2e", 0.7786, 0.25, 0.8032], ["F", "4f", 0.2956, 0.0136, 0.6773]], "relaxed_in": "r²SCAN+rVV10", "starting_structure": "a calculated one, made by putting other elements into a structure from the Materials Project or the Crystallography Open Database and relaxing it with the learned potential PET-OMat"}, "values": {"band_gap_eV": 4.81, "gap_type": "indirect", "valence_top_at": "zone-boundary point k = (0.5, 0, 0)", "conduction_bottom_at": "near k = (0.5, 0.21, −0.04)", "least_direct_gap_eV": 4.91, "least_direct_gap_at": "zone-boundary point k = (0.5, 0, −0.5)", "band_gap_with_spin_orbit_eV": 4.81}, "ground_state": {"method": "r²SCAN+rVV10", "program": "dft", "energy_above_hull_meV_per_atom": 85, "band_gap_eV": 4.11, "magnetic_order": "none"}, "notes_on_the_results": {"notes": ["At their nearest, the two edges' k-points lie 0.24 Å⁻¹ apart.", "Spin–orbit coupling doesn't change the gap in r²SCAN on this structure, and so is taken not to change HSE06's."], "on_the_method": {"known_error": "In our tests on ten ionic halides to which it gave 4 to 6 eV, HSE06 was 1.1 to 2.6 eV narrower than the measured band gap."}}, "run_times": {"this_property": ["HSE06 single point with band energies (10 atoms, 36 k-points, bands at 7 k-points): 11 s on 16 vCPUs (AMD EPYC).", "r²SCAN single point, 2 runs (10 atoms): 7 s (60 k-points) and 11 s (224 k-points) on 4 vCPUs (AMD EPYC).", "r²SCAN single point with band energies (10 atoms, 60 k-points, bands at 116 k-points): 6 s on 16 vCPUs (AMD EPYC).", "r²SCAN single point with band energies, 3 runs (10 atoms, 60 k-points): from 7 s (bands at 15 k-points) to 12 s (bands at 69 k-points) on 4 vCPUs (AMD EPYC), summing to 30 s.", "r²SCAN+SOC single point with band energies (10 atoms, 60 k-points, with a search for the band edges over many further k-points): 12 s on 16 vCPUs (AMD EPYC).", "Together these used 11 vCPU-minutes.", "Of these, the runs added for a study of the band edges with spin–orbit coupling (methods run: r²SCAN, r²SCAN+SOC) used 8.0 vCPU-minutes.", "A calculation may also rest on runs that weren't added for it."]}}